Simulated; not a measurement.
{"reaction": "V(OiPr)4 → VH(OiPr)3 + Me2CO", "what": "β-Hydride elimination from OiPr in tetraisopropoxovanadium, in the gas", "ligands": {"OiPr": "isopropoxo"}, "about": "Each species is calculated as one uncharged molecule in vacuum, in its lowest form found, whatever its form in a real solid, liquid or vapour. Molecules are chosen to fill series, and some have never been made.", "series": ["β-Hydride elimination from OiPr in M(OiPr)4, in the gas", "β-Hydride elimination from X in VX4, in the gas"], "method": {"program": "The DFT code, in Gaussian basis sets, with all electrons and scalar relativity (X2C).", "structures": "Shapes, conformers and spins were searched with the learned potential OrbMol-v2. The lowest few of each spin were then relaxed in PBE0-D3(BJ), which also gave the harmonic vibrations. That used x2c-TZVPPall on C and H, and the energies' basis on other atoms.", "energies": "Single points on those structures, each with a search for lower electronic states, in x2c-TZVPPall (quadruple zeta from K on) with added diffuse functions, and with no counterpoise correction. Open shells are unrestricted, and so is a singlet where that lowers it. Each species has the spin that is lowest in ωB97M-V, which is the main method. ωB97M(2) is a double hybrid. Its second-order term can fail badly for a partly filled d shell, above all in the first row.", "thermal_terms": "An ideal gas at 1 bar, of rigid rotors with PBE0-D3(BJ)'s unscaled harmonic vibrations. The entropy of modes under about 100 cm⁻¹ is damped by Grimme's formula. Only one conformer counts, so entropies and free energies of floppy molecules are rough. All the methods share these terms, and the spin–orbit shift.", "charges_and_bond_orders": "Intrinsic charges and spin populations come from the DFT code's own form of intrinsic atomic orbitals, and bond orders are Wiberg–Mayer indices in similar orbitals.", "spin_orbit_coupling": "Only degenerate radicals' first-order lowering is counted, from their PBE0 orbitals, or for a free atom from the DFT code's built-in PBE atom."}, "check_against_measurements": "This kind of step is unchecked, as the check had no such case. On 16 measured enthalpies of reductive elimination (of H2, CH4, SiH4 or a halogen, mostly from groups 13 and 14), ωB97M-V is off by a mean of 11 kJ/mol (3.7%), and passes the marks that were set beforehand.", "check_of_the_search": "Of 139 random reactions that were searched again, with 2.5 times the effort and other random starts, 0 of 263 species and 2 of 32 saddles came out over 4 kJ/mol lower. The largest fall in a barrier was 41 kJ/mol (13%). The reaction enthalpies moved by a mean of 0.1 kJ/mol (0.04%). That leaves out 1 whose repeat hadn't ended.", "products_less_reactants": {"enthalpy_at_298_K_kJ_per_mol": {"ωB97M-V": 179.4, "PBE0-D3(BJ)": 191.4, "r²SCAN-D4": 196.2, "ωB97M(2)": 191.3}, "agreement": "The 4 values agree on its sign. They span 17 kJ/mol, or 9% of ωB97M-V's.", "its_parts_kJ_per_mol": {"ωB97M-V electronic energy": 198.8, "spin–orbit shift": 0.0, "PBE0-D3(BJ) zero-point energy": -21.6, "heating to 298 K": 2.2}, "PBE0-D3(BJ)_entropy_at_298_K_J_per_mol_K": 203, "ωB97M-V_Gibbs_energy_at_1_bar_kJ_per_mol": {"298 K": 119, "500 K": 76, "700 K": 34}, "D3(BJ)_dispersion's_part_of_PBE0's_value_kJ_per_mol": 17.9}, "barrier": {"path": "One step, in the reactant's spin, in which a hydrogen moves from the ligand's β carbon to the centre, through a four-membered ring. No other mechanism was searched, and one may be faster.", "search": "It's the lowest found in 48 tries with the learned potential OrbMol-v2, refined in PBE0-D3(BJ). It was followed downhill to both sides in PBE0-D3(BJ) too. ", "check_against_measurements": "This reaction counts as unchecked, as the check had too few cases like it. A check on 9 measured activation energies (of β-hydride elimination from alkyls of B, Al and Ga, and of the decay of SiH4, Si2H6 and GeH4) missed its marks, as only 5 gave a saddle in PBE0. With ωB97M-V added for such saddles, 9 of the same cases give one, and ωB97M-V is off by a mean of 10 kJ/mol (6.3%), and most on Si2H6, whose saddle lies under its products. Its changes between like molecules are 83% off, and too few are clear for a verdict.", "notes": ["In enthalpy the saddle lies below the separate products, so parting those takes more than this barrier."], "from_the_separate_reactants_to_the_saddle_without_tunnelling": {"enthalpy_at_298_K_kJ_per_mol": {"ωB97M-V": 174.5, "PBE0-D3(BJ)": 188.0, "r²SCAN-D4": 181.1, "ωB97M(2)": 182.1}, "agreement": "The 4 values agree on its sign. They span 13 kJ/mol, or 8% of ωB97M-V's.", "its_parts_kJ_per_mol": {"ωB97M-V electronic energy": 190.8, "spin–orbit shift": 0.0, "PBE0-D3(BJ) zero-point energy": -16.5, "heating to 298 K": 0.3}, "PBE0-D3(BJ)_entropy_at_298_K_J_per_mol_K": 6, "ωB97M-V_Gibbs_energy_at_1_bar_kJ_per_mol": {"298 K": 173, "500 K": 171, "700 K": 170}, "D3(BJ)_dispersion's_part_of_PBE0's_value_kJ_per_mol": -0.4}, "saddle_in_PBE0-D3(BJ)": {"imaginary_wavenumber_cm⁻¹": 90, "breaking": [{"bond": "C–H", "length_Å": 2.215, "order": 0.06}, {"bond": "V–O", "length_Å": 2.271, "order": 0.2}], "forming": [{"bond": "V–H", "length_Å": 1.678, "order": 0.7}], "moving_hydrogen's_intrinsic_charge_e": -0.33, "centre's_intrinsic_charge_e": 1.37, "atoms_Å": "V 0.000 0.000 0.000; C -2.588 2.519 -0.845; C -1.486 1.796 -1.596; C -1.770 1.700 -3.082; O -1.349 0.492 -1.070; H -3.535 1.991 -0.971; H -2.706 3.541 -1.214; H -2.357 2.559 0.220; H -0.547 2.351 -1.454; H -1.884 2.693 -3.521; H -0.957 1.186 -3.597; H -2.692 1.139 -3.250; C 2.909 -0.891 -2.236; C 1.877 0.218 -2.194; C 2.412 1.528 -2.737; O 1.473 0.423 -0.856; H 2.493 -1.807 -1.817; H 3.223 -1.084 -3.263; H 3.786 -0.609 -1.650; H 1.006 -0.084 -2.790; H 2.734 1.411 -3.774; H 1.646 2.303 -2.699; H 3.265 1.859 -2.142; C -0.893 -3.498 1.271; C -1.522 -2.295 0.643; C -2.330 -2.509 -0.596; O -1.496 -1.206 1.211; H -1.690 -4.155 1.633; H -0.319 -4.059 0.533; H -0.258 -3.208 2.104; H 0.326 -1.606 -0.363; H -3.269 -2.988 -0.297; H -2.543 -1.556 -1.074; H -1.822 -3.183 -1.285; C -0.591 2.528 3.126; C -0.578 1.061 2.739; C 0.117 0.204 3.779; O 0.082 0.938 1.504; H -1.087 3.124 2.357; H 0.430 2.898 3.238; H -1.120 2.673 4.070; H -1.611 0.712 2.627; H 1.157 0.518 3.888; H -0.377 0.294 4.749; H 0.098 -0.843 3.475"}}, "rates": {"method": "Transition-state theory for this one path, with no tunnelling or recrossing. It's capped where the step or its reverse would outrun the collisions of hard spheres 5 Å across. It's the forward rate alone, in the high-pressure limit, so a small molecule at a reactor's pressure can be far slower, and a surface far faster. The rates aren't checked against measurements, and an error of 10 kJ/mol changes one 8-fold at 300 °C. The methods share their entropies, whose error can be tenfold too, and isn't in the spread.", "200 °C": {"log10_of_the_rate_per_s": {"ωB97M-V": -5.9, "PBE0-D3(BJ)": -7.4, "r²SCAN-D4": -6.7, "ωB97M(2)": -6.8}, "spread_across_methods_in_powers_of_ten": 1.5, "in_ωB97M-V": {"set_by": "the saddle", "ΔH_kJ_per_mol": 175, "log10_of_the_prefactor_of_exp(−ΔH/RT)_per_s": 13.4}}, "300 °C": {"log10_of_the_rate_per_s": {"ωB97M-V": -2.5, "PBE0-D3(BJ)": -3.7, "r²SCAN-D4": -3.1, "ωB97M(2)": -3.2}, "spread_across_methods_in_powers_of_ten": 1.2, "in_ωB97M-V": {"set_by": "the saddle", "ΔH_kJ_per_mol": 175, "log10_of_the_prefactor_of_exp(−ΔH/RT)_per_s": 13.5}}, "400 °C": {"log10_of_the_rate_per_s": {"ωB97M-V": 0.0, "PBE0-D3(BJ)": -1.1, "r²SCAN-D4": -0.5, "ωB97M(2)": -0.6}, "spread_across_methods_in_powers_of_ten": 1.0, "in_ωB97M-V": {"set_by": "the saddle", "ΔH_kJ_per_mol": 175, "log10_of_the_prefactor_of_exp(−ΔH/RT)_per_s": 13.5}}}, "species": [{"species": "V(OiPr)4", "name": "tetraisopropoxovanadium", "formula": "C12H28O4V", "spin": "doublet", "⟨S²⟩_in_ωB97M-V": 0.756, "starts_relaxed": {"by the learned potential": 56, "by DFT, until clearly higher": 2}, "in_PBE0-D3(BJ)": {"bonds_to_the_centre": [{"ligand": "OiPr", "count": 2, "distances_Å": {"V–O": 1.785}, "bond_order": 0.9, "relaxed_force_constant_N_per_m": 367, "ligand's_intrinsic_charge_e": -0.39}, {"ligand": "OiPr", "count": 2, "distances_Å": {"V–O": 1.765}, "bond_order": 0.95, "relaxed_force_constant_N_per_m": 387, "ligand's_intrinsic_charge_e": -0.36}], "angles_degrees": {"O–V–O": [104, 109, 110, 114]}, "centre's_charge_e": {"intrinsic": 1.5, "Bader": 2.16}, "centre's_intrinsic_spin_population": 1.02, "dipole_moment_D": 1.64, "highest_filled_level_eV": -6.06, "orbital_gap_eV": 4.58, "zero_point_energy_kJ_per_mol": 1032.2, "entropy_at_298_K_J_per_mol_K": 684, "strongest_harmonic_infrared_bands_[cm⁻¹,km/mol]": [[701, 224], [1009, 373], [1016, 482], [1146, 367], [3132, 276]], "atoms_Å": "V 0.000 0.000 0.000; C -2.917 2.266 -1.011; C -1.608 1.732 -1.556; C -1.600 1.661 -3.070; O -1.387 0.435 -1.035; H -3.739 1.613 -1.312; H -3.115 3.271 -1.389; H -2.892 2.306 0.079; H -0.795 2.401 -1.233; H -1.759 2.649 -3.507; H -0.647 1.274 -3.432; H -2.394 0.996 -3.415; C 2.759 -1.533 -1.874; C 1.858 -0.346 -2.145; C 2.525 0.708 -3.005; O 1.489 0.250 -0.914; H 2.256 -2.254 -1.229; H 3.033 -2.031 -2.807; H 3.673 -1.203 -1.375; H 0.952 -0.698 -2.659; H 2.808 0.292 -3.974; H 1.853 1.551 -3.172; H 3.424 1.080 -2.508; C -0.668 -3.725 -0.894; C -1.277 -2.580 -0.109; C -2.063 -3.062 1.094; O -0.236 -1.728 0.335; H 0.021 -4.290 -0.264; H -1.446 -4.402 -1.254; H -0.116 -3.348 -1.757; H -1.945 -2.009 -0.766; H -1.409 -3.608 1.778; H -2.497 -2.219 1.633; H -2.874 -3.726 0.785; C -1.334 2.385 2.913; C -1.150 0.959 2.438; C -0.829 0.004 3.569; O -0.094 0.936 1.493; H -1.554 3.047 2.074; H -0.421 2.738 3.397; H -2.155 2.449 3.630; H -2.076 0.629 1.946; H 0.082 0.323 4.079; H -1.644 -0.021 4.295; H -0.673 -1.005 3.184"}}, {"species": "VH(OiPr)3", "name": "hydridotriisopropoxovanadium", "formula": "C9H22O3V", "spin": "doublet", "⟨S²⟩_in_ωB97M-V": 0.757, "starts_relaxed": {"by the learned potential": 48, "by DFT, until clearly higher": 2}, "in_PBE0-D3(BJ)": {"bonds_to_the_centre": [{"ligand": "H", "count": 1, "distances_Å": {"V–H": 1.633}, "bond_order": 0.81, "relaxed_force_constant_N_per_m": 186, "ligand's_intrinsic_charge_e": -0.3}, {"ligand": "OiPr", "count": 1, "distances_Å": {"V–O": 1.774}, "bond_order": 0.93, "relaxed_force_constant_N_per_m": 383, "ligand's_intrinsic_charge_e": -0.39}, {"ligand": "OiPr", "count": 2, "distances_Å": {"V–O": 1.748}, "bond_order": 1.0, "relaxed_force_constant_N_per_m": 387, "ligand's_intrinsic_charge_e": -0.33}], "angles_degrees": {"H–V–O": [100, 105, 106], "O–V–O": [111, 112, 121]}, "centre's_charge_e": {"intrinsic": 1.34, "Bader": 2.01}, "centre's_intrinsic_spin_population": 1.06, "dipole_moment_D": 1.4, "highest_filled_level_eV": -6.2, "orbital_gap_eV": 4.54, "zero_point_energy_kJ_per_mol": 791.1, "entropy_at_298_K_J_per_mol_K": 591, "strongest_harmonic_infrared_bands_[cm⁻¹,km/mol]": [[1018, 665], [1036, 126], [1146, 432], [1816, 183], [3130, 121]], "atoms_Å": "V 0.000 0.000 0.000; H -0.422 -1.388 -0.750; C -2.582 -1.521 2.058; C -2.700 -0.401 1.044; C -3.777 0.600 1.412; O -1.468 0.290 0.953; H -3.529 -2.055 2.160; H -2.306 -1.116 3.034; H -1.818 -2.236 1.748; H -2.937 -0.838 0.066; H -3.829 1.398 0.669; H -3.557 1.050 2.382; H -4.753 0.115 1.466; C 1.224 -0.218 3.422; C 1.470 -1.153 2.257; C 2.848 -1.778 2.284; O 1.334 -0.430 1.044; H 1.296 -0.759 4.368; H 0.231 0.227 3.350; H 1.966 0.584 3.424; H 0.718 -1.951 2.276; H 2.991 -2.430 1.422; H 3.614 -1.000 2.260; H 2.980 -2.368 3.193; C -0.957 3.276 -1.207; C -0.606 2.056 -2.034; C -1.836 1.337 -2.552; O 0.202 1.186 -1.265; H -1.557 2.981 -0.344; H -0.053 3.770 -0.849; H -1.530 3.989 -1.803; H 0.013 2.363 -2.885; H -1.553 0.440 -3.104; H -2.408 1.988 -3.216; H -2.482 1.045 -1.721"}}, {"species": "Me2CO", "name": "acetone", "formula": "C3H6O", "smiles": "CC(C)=O", "spin": "singlet"}], "run_times": ["search over shapes, conformers and spins, with the learned potential OrbMol-v2, 3 runs (10 to 45 atoms): 17 to 973 s each on 4 vCPUs (AMD EPYC, Intel Xeon).", "PBE0-D3(BJ) relaxations and vibrations, in the DFT code, 2 runs (35 to 45 atoms): 1,344 to 9,057 s each on 16 vCPUs (AMD EPYC).", "single points in four functionals, with PBE0's charges and bond orders, in the DFT code, 3 runs (35 to 45 atoms): 449 to 941 s each on 16 vCPUs (AMD EPYC).", "PBE0-D3(BJ) relaxations and vibrations, in the DFT code (10 atoms): 15 s on 4 vCPUs (AMD EPYC).", "single points in four functionals, with PBE0's charges and bond orders, in the DFT code (10 atoms): 29 s on 4 vCPUs (AMD EPYC).", "search for the saddle point, with the learned potential OrbMol-v2 (45 atoms): 2,084 s on 4 vCPUs (AMD EPYC).", "PBE0-D3(BJ) saddle search and vibrations, in the DFT code (45 atoms): 7,861 s on 16 vCPUs (AMD EPYC)."]}